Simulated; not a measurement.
{"fragment": "N", "formula": "N", "covered_by": "N*, 6 in the cell, or 5.9 a nm²", "face": "Ru(0001)", "about": "Part of a network of reactions for the thermal atomic layer deposition of Ru on itself. The slab was cut from the crystal at rev-vdW-DF2's lattice (a = 2.711, c = 4.276 Å), and is 6.4 Å thick, with its lowest 50% of atoms held. In rev-vdW-DF2's tests of this slab with Cl, CO and an adatom, a finer k-mesh than the energies' moved an energy of adsorption by up to 0.01 eV (0.5%), a wider cell (where the site was the same) by 0.01 eV (0.6%), and more held layers by 0.07 eV (3.3%), where the percentages are of those energies' mean size.", "method": "Plane-wave PAW DFT in our DFT code. rev-vdW-DF2 made the structures and vibrations, from starts that learned potentials proposed, and r²SCAN+rVV10, optB88-vdW and RPBE are single points on those structures. optB88-vdW is close kin to rev-vdW-DF2, so their agreement shows little. RPBE has no dispersion, so it binds large fragments too weakly, to the slab and to each other. A star marks what is adsorbed. Energies are electronic, with no zero-point energy unless they say so. PET-MAD ran with D3 dispersion. The slab is Ru64, with its lowest 32 atoms held, in a cell of 1.02 nm² by 20 Å, with a dipole correction. Its k-mesh is 2×2 shifted for structures and 3×3 shifted for energies, which are extrapolated from a Gaussian smearing of 0.2 eV. Each energy had a search for lower electronic states. rev-vdW-DF2's also tested for a magnet, and the other methods have spin only where it found one. In a bond or a structure the slab's atoms are marked (s) and the layer's (l), and z is from the slab's highest atom under the layer alone. Atoms count as bonded within 1.22 times the sum of their covalent radii plus 0.1 Å, and hollows of different stacking aren't told apart. Wavenumbers are with the slab held still, so by the reduced mass the stretch of a bond to one of its atoms is too low, by up to about half where that atom is much the lighter. The layer is held still too, so the stretch of a heavy atom's bond to one of its light atoms can be several times too low. The layer's copies are spectators, and whatever the equation names is added to them. Every structure has that same count, which stay whole on the slab but are arranged anew, and its energy is taken against the layer alone, as its own search arranged it, which needn't be the lowest way. What is added can squeeze the spectators into the rest of a small cell, which can cost more than on a wide face at this coverage. Only a metal atom that is added, bare or in a complex, may bond to spectators, and not if one of its ligands is their like. Any other bond to one counts as another species, and so as another step. Whether such a layer would form, or last at a process's temperature, isn't tested here.", "the_layer_alone_in_rev-vdW-DF2": {"copies_by_their_bonds": {"N to 3 Ru": 6}}, "known_errors": ["Against 9 binding energies of H, O and small molecules on Ru, Rh and Ir, derived from measurements, the mean absolute error was 0.33 eV (29% of the mean size) in rev-vdW-DF2, 0.49 (43%) in r²SCAN+rVV10, 0.33 (29%) in optB88-vdW and 0.29 (25%) in RPBE. In rev-vdW-DF2, all of them were too strong. RPBE's error is mostly that of NH₃ and two alkanes, which it binds too weakly or not at all. In rev-vdW-DF2, 7 differences between them of over 0.2 eV (0.61 on average) were 25% off, and 100% had the right sign. So rev-vdW-DF2 missed our pass mark (0.2 eV and 25%, with differences under 50% off and 85% right in sign). Trends between faces are barely tested. No measured case had a halogen, a precursor or a large ligand, or was on Mo or a compound.", "That check is of clean faces. Among spectators only two values were checked, water's binding among O on Ru and CO's barrier to burning among O on Rh (with 0.44 of a layer, against the measured 0.5), and the mean absolute error was 0.18 eV (20% of the mean size) in rev-vdW-DF2, 0.33 (37%) in r²SCAN+rVV10, 0.18 (21%) in optB88-vdW and 0.27 (30%) in RPBE. These are too few for a pass.", "A lower arrangement may exist. A fragment that is no step's reactant has seldom had such a start.", "Of 161 random states and tops on covered faces, a search twice as long from another seed found one lower by over 0.1 eV for 29 (18%), by 1.12 eV at most, and only a higher one for 25. It found one for 1 of the 2 that had none.", "In 14 random cases with no spin in the narrower cells, VASP's r²SCAN+rVV10 gave the saddles' heights over their two ends within 0.008 eV of this program's on average (1.0% of their mean size), and 0.04 eV at worst."], "search": "The learned potential PET-MAD relaxed 56 starts, and then 32 changes to the lowest. Another learned potential relaxed the lowest again. DFT relaxed 3 of the proposed structures.", "reaction": "NH3(g) → N* + 1.5 H2(g)", "its_energy_eV": {"covered": {"rev-vdW-DF2": 0.69, "r²SCAN+rVV10": 0.79, "optB88-vdW": 0.7, "RPBE": 1.1, "range": "0.41 eV, 50% of their mean size (0.10 eV without RPBE)", "signs": "agree"}, "clean": {"rev-vdW-DF2": -0.37, "r²SCAN+rVV10": -0.38, "optB88-vdW": -0.38, "RPBE": 0.05}}, "rise_from_the_clean_face_eV": {"rev-vdW-DF2": 1.06, "r²SCAN+rVV10": 1.17, "optB88-vdW": 1.07, "RPBE": 1.04, "range": "0.13 eV, 12% of their mean size (0.11 eV without RPBE)", "signs": "agree"}, "in_rev-vdW-DF2": {"bonded": "N to 3 Ru", "bonded_on_the_clean_face": "N to 3 Ru", "bonds_to_the_slab_Å": {"N1–Ru(s)": [1.86, 1.97, 1.97]}, "bader_charge_e": -0.78, "work_function_eV": {"the_layer_alone": 5.84, "with_it": 5.96}, "wavenumbers_cm-1": "399 469 602", "to_the_nearest_spectators_Å": ["N1–N(l) 2.94", "N1–N(l) 2.94", "N1–N(l) 4.54"], "structure_Å": "N1 0.00 0.00 1.07; Ru(s) -1.26 -0.73 -0.09; Ru(s) 0.07 1.66 0.00; Ru(s) 1.47 -0.77 0.01; N(l) 2.94 0.00 1.06; N(l) 1.47 2.54 1.07; N(l) -0.04 -4.54 1.04"}, "run_times": ["a search for a fragment's layers with the learned potential PET-MAD (84 atoms): 798 s on 16 vCPUs (AMD EPYC).", "anneals by molecular dynamics, and relaxations with a learned potential, and not DFT (70 atoms): 89 s on one shared H100.", "relaxations with a learned potential, and not DFT, 2 runs (70 to 71 atoms): 1 s each on one shared H100.", "rev-vdW-DF2 relaxation of a slab in our DFT code, 7 runs (70 to 71 atoms): 25 to 54 s each on 16 vCPUs (AMD EPYC, Intel Xeon).", "rev-vdW-DF2 single point on a slab in our DFT code, with a search for lower electronic states, 4 runs (70 to 71 atoms): 21 to 316 s each on 16 vCPUs (AMD EPYC, Intel Xeon).", "a search for a fragment's poses with the learned potential PET-MAD (65 atoms): 30 s on 16 vCPUs (AMD EPYC).", "a search for a fragment's poses among spectators with the learned potential PET-MAD (71 atoms): 64 s on 16 vCPUs (AMD EPYC).", "r²SCAN+rVV10 single point on a slab in our DFT code, with a search for lower electronic states, 2 runs (70 to 71 atoms): 187 to 227 s each on 16 vCPUs (AMD EPYC, Intel Xeon).", "optB88-vdW single point on a slab in our DFT code, with a search for lower electronic states, 2 runs (70 to 71 atoms): 78 to 85 s each on 16 vCPUs (Intel Xeon).", "RPBE single point on a slab in our DFT code, with a search for lower electronic states, 2 runs (70 to 71 atoms): 60 to 106 s each on 16 vCPUs (Intel Xeon).", "rev-vdW-DF2 force constants of an adsorbate by finite differences in our DFT code (71 atoms): 122 s on 16 vCPUs (AMD EPYC)."]}